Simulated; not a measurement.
{"formula": "Hf3Ir5B2", "space_group": "P4/mbm", "property": "Seebeck coefficient against doping and temperature", "of": {"carriers": "holes"}, "method": {"name": "Boltzmann equation at a constant relaxation time, on HSE06's bands with spin–orbit coupling, as our own script fitted them to its levels and r²SCAN's", "program": "The DFT code and BoltzTraP2 26.3.1", "known_error": "In our tests on five undoped semimetals at 300 K, it had the wrong sign in two, and missed the measured coefficients by 8 to 79 μV/K, while it gave another, Fe₂VAl, a false gap of about 1 eV. In later tests with the DFT code on ScAs and WSi₂, whose bands overlap by over 1 eV, it had the right signs, and missed their small coefficients by up to 7 μV/K. Our only test on a doped crystal whose bands overlap by over 0.1 eV in r²SCAN was Cu₃SbSe₄, which is really a semiconductor, and there it missed measured coefficients by up to 370 μV/K. Our checks add no k-points between the lines that a note describes, so a value can occasionally be off by several times what they show, above all where many bands cross near an edge, as in a supercell."}, "notes": ["Each mass is that of one parabolic band with as many holes and the same conductivity or Seebeck coefficient. Those are of the holes alone, and count the undoped crystal's own among them. The Seebeck mass is null where no such band was found.", "While one sign of carrier conducts, the coefficient depends on how the relaxation time changes with energy, and not on its length. The second set of values has scattering in proportion to the density of states, which in doped crystals missed measurements by more, nearly always falling short, and sometimes had the wrong sign. Among undoped semimetals it had the measured sign in CoSi, NbP, NbAs, TaAs and ScAs, but on r²SCAN's bands not in Fe₂VAl.", "Doping only moves the Fermi level in the static crystal's bands, which is crude at 10²¹ per cm³. Phonon drag and polarons are left out, and whether the crystal can be so doped or so heated isn't calculated."], "caution": "Some of these results are doubtful; see the notes after them.", "values": {"net_doping_per_cm3": [1e+18, 1e+19, 1e+20, 1e+21], "seebeck_coefficient_microvolt_per_K": {"300 K": [0, 0, 0, -1], "600 K": [-1, -1, -1, -3], "900 K": [-3, -3, -3, -5]}, "seebeck_coefficient_with_scattering_by_density_of_states_microvolt_per_K": {"300 K": [0, 0, 0, -2], "600 K": [0, 0, -1, -5], "900 K": [-1, -1, -2, -8]}, "seebeck_coefficient_by_axis_microvolt_per_K": {"a": {"300 K": [null, null, null, null], "600 K": [null, null, null, null], "900 K": [null, null, null, null]}, "c": {"300 K": [0, 0, 0, -1], "600 K": [-1, -1, -1, -2], "900 K": [-2, -2, -2, -5]}}, "conductivity_over_relaxation_time_1e18_per_ohm_m_s": {"300 K": [530, 530, 530, 520], "600 K": [530, 530, 530, 520], "900 K": [520, 520, 520, 520]}, "conductivity_over_relaxation_time_by_axis_1e18_per_ohm_m_s": {"a": {"300 K": [null, null, null, null], "600 K": [null, null, null, null], "900 K": [null, null, null, null]}, "c": {"300 K": [1600, 1600, 1600, 1600], "600 K": [1600, 1600, 1600, 1500], "900 K": [1500, 1500, 1500, 1500]}}, "undoped_seebeck_coefficient_microvolt_per_K": {"300 K": 0, "600 K": -1, "900 K": -3}, "undoped_seebeck_coefficient_with_scattering_by_density_of_states_microvolt_per_K": {"300 K": 0, "600 K": 0, "900 K": -1}, "undoped_seebeck_coefficient_by_axis_microvolt_per_K": {"a": {"300 K": null, "600 K": null, "900 K": null}, "c": {"300 K": 0, "600 K": -1, "900 K": -2}}, "undoped_conductivity_over_relaxation_time_1e18_per_ohm_m_s": {"300 K": 530, "600 K": 530, "900 K": 520}, "undoped_conductivity_over_relaxation_time_by_axis_1e18_per_ohm_m_s": {"a": {"300 K": null, "600 K": null, "900 K": null}, "c": {"300 K": 1600, "600 K": 1600, "900 K": 1500}}, "undoped_carriers_of_each_sign_per_cm3": {"300 K": 1.1e+22, "600 K": 1.1e+22, "900 K": 1.1e+22}, "fermi_level_below_the_valence_band_top_eV": {"300 K": [1.16, 1.16, 1.17, 1.23], "600 K": [1.16, 1.16, 1.17, 1.23], "900 K": [1.16, 1.16, 1.17, 1.23]}, "conductivity_mass_in_electron_masses": {"300 K": [2.4, 2.4, 2.4, 2.4], "600 K": [2.4, 2.4, 2.4, 2.4], "900 K": [2.4, 2.4, 2.4, 2.5]}, "seebeck_mass_in_electron_masses": {"300 K": [null, null, null, null], "600 K": [null, null, null, null], "900 K": [null, null, null, null]}, "overlap_of_these_bands_eV": 2.45}, "structure": {"cell": {"a": 9.236, "c": 3.376}, "sites": [["Hf", "2a", 0, 0, 0], ["Hf", "4g", 0.1761, 0.6761, 0], ["Ir", "2c", 0, 0.5, 0.5], ["Ir", "8j", 0.0727, 0.2202, 0.5], ["B", "4g", 0.3812, 0.8812, 0]], "relaxed_in": "r²SCAN", "starting_structure": "a measured one from the Crystallography Open Database"}, "ground_state": {"method": "r²SCAN", "program": "dft", "energy_above_hull_meV_per_atom": 83, "magnetic_order": "none"}, "notes_on_the_results": {"notes": ["The bands are r²SCAN's, corrected by a fit to HSE06's own levels at 48 k-points. Near the edges the fit misses a point that is left out of it by about 13 meV, on average.", "The bands have an overlap of 2.45 eV, against an overlap of 2.02 eV in r²SCAN with spin–orbit coupling. A narrow gap or an overlap can change much with the method, and these results with it. HSE06 was made self-consistent on a thin k-mesh, which can widen a narrow gap by about 0.05 eV.", "Within 0.3 eV of their top, the valence bands have maxima at a point near k = (0.5, 0.21, 0.19) (2 valleys), at a point near k = (0.17, 0, 0.13) (2 valleys, 0.13 eV lower), at X (2 valleys, 0.19 eV lower) and at a point near k = (0.02, 0.02, 0.15) (2 valleys, 0.25 eV lower). Here k is in the reciprocal axes of the conventional cell. Valleys with a barrier of under 15 meV between them count as one. Where two bands cross, the interpolation can make the crossing look like a valley.", "The sums count the calculated bands' states within 1.2 eV of the band edges, with BoltzTraP2's limit on the Fermi function's argument (fd._FD_XMAX) set to 60. For the second set, our script finds the mean squared velocity at each energy in bins of 0.005 meV, on up to eight randomly shifted k-meshes.", "BoltzTraP2 interpolated the bands from 1,353 k-points that symmetry leaves distinct, and misses further points in and around the overlap by about 3 meV. The crystal's lattice planes lie up to 9.2 Å apart, so each k-point near a band edge was put on a line of 12 across the zone, at right angles to those planes. As a check, the sums were repeated with lines of half as many, and on a coarser mesh of the interpolated bands, each time with other random shifts. That changes the given tables of Seebeck coefficients and conductivities by 1% or less, with a coefficient's size taken as at least 86 μV/K and at most 500. The values along an axis are null wherever it conducts under 2% as well as the best, since the fit's errors of a few meV can exceed the bands' own dispersion along it.", "If the real crystal has a gap, even HSE06 may leave it too narrow or closed, since the structure was relaxed without one, which can move the bonds that set it.", "The undoped crystal's own electrons and holes change the coefficient by 10 μV/K or more up to 10²¹ per cm³ at 300 K, up to 10²¹ at 600 K and up to 10²¹ at 900 K, and the second set's often at heavier doping and lower temperature too. Those values, of which some even have their sign reversed, hang on the overlap, and on giving electrons and holes the same relaxation time.", "The undoped values hang on the overlap, and the coefficient above all on the assumption that electrons and holes have the same relaxation time.", "The values without an axis are for grains of all orientations side by side. It can conduct under 5% as well in the plane of a and b as it does at best, so the coefficient there is of little use, and a few carriers of the other sign can set it.", "No doping that was calculated gives the coefficient the carriers' own sign, so they have no power factor."]}, "run_times": {"this_property": ["r²SCAN+SOC single point with band energies, 20 runs (20 atoms, 192 k-points): from 47 s (bands at 41 k-points) to 2.8 min (bands at 40 k-points) on 16 vCPUs, summing to 37 min.", "Gaussian-process model of a hybrid's correction to the bands, 4 runs: 3 to 4 s each on 4 vCPUs, summing to 14 s.", "HSE06+SOC single point with band energies, 7 runs (20 atoms, 12 k-points, bands at 6 k-points, light settings): 2.5 to 3.7 min each on 32 vCPUs (Intel Xeon), summing to 21 min.", "r²SCAN+SOC single point with band energies, 17 runs (20 atoms, 192 k-points): from 80 s to 5.7 min (both of those: bands at 44 k-points) on 16 vCPUs (Intel Xeon), summing to 40 min.", "BoltzTraP2, band interpolation and Boltzmann transport, 3 runs (20 atoms, 36 bands): from 86 s (1,115 irreducible k-points) to 2.9 min (1,353 irreducible k-points) on 4 vCPUs (Intel Xeon), summing to 5.9 min.", "BoltzTraP2, band interpolation and search for valleys (20 atoms, 36 bands, 617 irreducible k-points): 11 s on 4 vCPUs (Intel Xeon).", "Together these used 32 vCPU-hours."]}}